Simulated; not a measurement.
{"formula": "C11H17Cl3O4", "space_group": "P2_1", "property": "Bader charges", "method": {"name": "r²SCAN+rVV10, with Bader's analysis of the density", "program": "our DFT code", "known_error": "In our tests on over 100 crystals, our DFT code's and VASP's mean charges of an element differed by 0.01 e in the median, and by about 0.3 e at most, in perchlorates, where our DFT code's match a calculation with all the electrons."}, "notes": ["Sites are numbered by element in the order of the structure's list, and are given only where an element's atoms differ by 0.05 e or more.", "A Bader charge is not an oxidation state: in a salt it's usually smaller, and in an alloy it also counts how the atoms share the space.", "Our own script averages the atoms' charges, and gives any maximum of the density on a bond between two like atoms of a non-metal or metalloid to those atoms.", "The remaining notes are on the crystal's structure and ground state.", "In a crystal of molecules, the gap in r²SCAN+rVV10 was typically 35 to 45% narrower than by G₀W₀ in our tests."], "structure": {"cell": {"a": 10.04, "b": 6.044, "c": 11.103, "beta": 93.81}, "sites": [["C", "2a", 0.014, 0.0193, 0.2847], ["C", "2a", 0.1187, 0.7149, 0.1589], ["C", "2a", 0.1387, 0.8355, 0.0429], ["C", "2a", 0.1322, 0.8686, 0.27], ["C", "2a", 0.1596, 0.7044, 0.374], ["C", "2a", 0.212, 0.5142, 0.1899], ["C", "2a", 0.263, 0.52, 0.9775], ["C", "2a", 0.2597, 0.5468, 0.3233], ["C", "2a", 0.2889, 0.1849, 0.6187], ["C", "2a", 0.3247, 0.5, 0.1049], ["C", "2a", 0.4059, 0.2878, 0.1203], ["H", "2a", 0.0072, 0.6181, 0.7964], ["H", "2a", -0.0019, 0.6181, 0.5419], ["H", "2a", 0.0153, 0.656, 0.1479], ["H", "2a", 0.0745, 0.4204, 0.7006], ["H", "2a", 0.0412, 0.4351, 0.381], ["H", "2a", 0.1538, 0.3617, 0.178], ["H", "2a", 0.1848, 0.3957, 0.9598], ["H", "2a", 0.2216, 0.9721, 0.2656], ["H", "2a", 0.1931, 0.1912, 0.5671], ["H", "2a", 0.1988, 0.7865, 0.4565], ["H", "2a", 0.2698, 0.392, 0.3736], ["H", "2a", 0.3362, 0.504, 0.9098], ["H", "2a", 0.3443, 0.1445, 0.0937], ["H", "2a", 0.3574, 0.6276, 0.3297], ["H", "2a", 0.3917, 0.6426, 0.1219], ["H", "2a", 0.4438, 0.2662, 0.2141], ["H", "2a", 0.4916, 0.2915, 0.0646], ["O", "2a", 0.0421, 0.1675, 0.3836], ["O", "2a", 0.0381, 0.5952, 0.4007], ["O", "2a", 0.0959, 0.0209, 0.0226], ["O", "2a", 0.2059, 0.7379, 0.9569], ["Cl", "2a", 0.2682, 0.0357, 0.7525], ["Cl", "2a", 0.3402, 0.4621, 0.6505], ["Cl", "2a", 0.4049, 0.0532, 0.5287]], "relaxed_in": "r²SCAN+rVV10", "starting_structure": "a measured one from the Crystallography Open Database"}, "values": {"mean_charges_e": {"C": 0.31, "H": 0.11, "O": -1.2, "Cl": -0.18}, "charges_of_unlike_sites_e": {"C1": 0.49, "C2": -0.02, "C3": 1.62, "C4": 0.04, "C5": 0.5, "C6": 0.02, "C7": 0.42, "C8": -0.01, "C9": 0.35, "C10": 0.06, "C11": -0.02, "H1": 0.06, "H2": 0.64, "H3": 0.1, "H4": 0.02, "H5": 0.65, "H6": 0.02, "H7": 0.07, "H8": 0.01, "H9": 0.19, "H10": 0.02, "H11": 0.02, "H12": 0.05, "H13": 0.02, "H14": 0.02, "H15": -0.01, "H16": 0.02, "H17": 0.01, "O1": -1.21, "O2": -1.21, "O3": -1.24, "O4": -1.15}, "mean_basin_volumes_Å3": {"C": 7.3, "H": 6.0, "O": 15.4, "Cl": 29.7}}, "ground_state": {"method": "r²SCAN+rVV10", "program": "our DFT code", "energy_above_hull_meV_per_atom": 195, "magnetic_order": "none"}, "notes_on_the_results": {"notes": ["The remaining notes are on the crystal's structure and ground state.", "Its volume ends 6% smaller than in the measured structure from which it began. The calculation leaves out thermal and zero-point expansion."]}, "run_times": {"this_property": ["Our DFT code, r²SCAN+rVV10 single point with Bader charges (70 atoms, 60 k-points): 38 s on 16 vCPUs (AMD EPYC)."]}}